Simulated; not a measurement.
{"formula": "KZn2TlSb2", "space_group": "P-3m1", "property": "effective masses", "method": {"name": "r²SCAN+rVV10 without spin–orbit coupling or phonons, as the bare bands' conductivity masses, averaged over each edge's carriers at 300 K", "program": "The DFT code and BoltzTraP2 26.3.1", "known_error": "Without spin–orbit coupling, masses in compounds of Tl, Pb, Bi, Po or At can be far off, and in our tests on two lead chalcogenides were about four times the measured ones or more."}, "notes": ["A carrier's mass is the harmonic mean over directions.", "The distance to the next band is the least at one k-point, among the states within 0.1 eV of the edge.", "Spin–orbit coupling on its heavy atoms can change the masses markedly.", "Coordinates of k are in the reciprocal axes of the conventional cell.", "The remaining notes are on the crystal's structure and ground state.", "Without spin–orbit coupling, a narrow gap in r²SCAN+rVV10 of a compound of Sb, Te, Hg or Tl can be too wide as well as too narrow.", "With spin–orbit coupling a gap in r²SCAN+rVV10 is usually too narrow, so it needn't be nearer the real one than the gap without."], "structure": {"cell": {"a": 4.497, "c": 10.15}, "sites": [["K", "1a", 0, 0, 0], ["Zn", "2d", "1/3", "2/3", 0.2638], ["Tl", "1b", 0, 0, 0.5], ["Sb", "2d", "1/3", "2/3", 0.7449]], "relaxed_in": "r²SCAN+rVV10", "starting_structure": "a calculated one from the Alexandria database"}, "values": {"electron_mass_mₑ": 0.27, "electron_masses_by_direction_mₑ": {"in the ab plane": 0.25, "along c": 0.32}, "electron_density_of_states_mass_mₑ": 0.61, "effective_density_of_conduction_states_at_300_K_per_cm3": 1.2e+19, "conduction_bottom_at": "L", "distance_to_the_next_conduction_band_eV": 0.64, "hole_mass_mₑ": 0.43, "hole_masses_by_direction_mₑ": {"in the ab plane": 0.79, "along c": 0.23}, "hole_density_of_states_mass_mₑ": 0.97, "effective_density_of_valence_states_at_300_K_per_cm3": 2.4e+19, "valence_top_at": "near k = (0.02, 0.02, 0.5)", "distance_to_the_next_valence_band_eV": 0.02}, "ground_state": {"method": "r²SCAN+rVV10", "program": "dft", "energy_above_hull_meV_per_atom": 17, "magnetic_order": "none"}, "run_times": {"this_property": ["r²SCAN+rVV10 single point with band energies (6 atoms, 144 k-points, bands at 43 k-points): 11 s on 4 vCPUs (AMD EPYC).", "r²SCAN+rVV10 single point with band energies, 5 runs (6 atoms, 144 k-points): from 6 s (bands at 320 k-points) to 12 s (bands at 258 k-points) on 16 vCPUs (Intel Xeon), summing to 41 s.", "BoltzTraP2, band interpolation and Boltzmann transport (6 atoms, 7 bands, 751 irreducible k-points): 30 s on 4 vCPUs (AMD EPYC).", "Together these used 14 vCPU-minutes."]}}